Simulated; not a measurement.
{"formula": "Sr4AgSn", "space_group": "C2/c", "property": "Mössbauer parameters", "of": {"nucleus": "119Sn"}, "method": {"name": "r²SCAN", "program": "dft", "known_error": "In our tests its isomer shifts missed 27 measured ones by 0.12 mm/s on average, and its splittings were typically a quarter off, and too large for tin(II)."}, "notes": ["The parameters are for atoms at rest. Velocities are for the γ ray of 23.87 keV. The splitting has the sign of eQVzz, for the excited level's tabulated quadrupole moment Q of −132 mb (Stone, IAEA, INDC(NDS)-0833, 2021).", "The isomer shift is against CaSnO₃ or SnO₂, from the density at the nucleus by a straight line that is fitted to the measured shifts of 27 sites. How well it ranks similar crystals hasn't been tested.", "Spin–orbit coupling is left out, which can move the gradients at and beside Sn. In our tests it moved some heavy elements' by next to nothing, and Bi's in Bi₂Se₃ by over half."], "caution": "The crystal's structure or ground state is in some doubt; see the notes after the results.", "structure": {"cell": {"a": 10.458, "b": 15.226, "c": 7.521, "beta": 125.7}, "sites": [["Sr", "8f", 0.127, 0.1853, 0.1003], ["Sr", "8f", 0.2005, 0.4456, 0.2678], ["Ag", "4e", 0, 0.0017, 0.25], ["Sn", "4e", 0, 0.6335, 0.25]], "relaxed_in": "r²SCAN", "starting_structure": "a calculated one from the Alexandria database"}, "values": {"sites": {"Sn": {"isomer_shift_mm_per_s": 1.94, "quadrupole_splitting_mm_per_s": -0.63, "Vzz_1e21_V_per_m2": 7.63, "asymmetry": 0.02, "Vzz_axis": "at 59° to its shortest bond (to Sr)"}}}, "ground_state": {"method": "r²SCAN", "program": "dft", "energy_above_hull_meV_per_atom": 85, "magnetic_order": "none"}, "notes_on_the_results": {"notes": ["By Löwdin's projections, Sn's valence shell holds 1.36 s and 3.42 p electrons, of which the p orbital along the axis of Vzz holds 1.09 electrons, and the two across it 1.17 each on average. These counts move charge from anions to cations, so they compare only between sites with like neighbours, and to about 0.03 electron. In our tests an imbalance of under 0.2 electron followed the gradient poorly. In a few test crystals an s electron was worth about +3.6 mm/s of shift, and a p electron −0.4.", "The remaining notes are on the crystal's structure and ground state.", "No moments are counted, by the atomic spheres and the net moment, but the run that gives the ground state's energy is spin-polarised, which the real crystal may not be. Its spin density's absolute value adds up to 0.17 μB per atom. Other results here may be for a state without spin."]}, "run_times": {"this_property": ["r²SCAN single point with electric field gradients, 2 runs (12 atoms): 21 s (441 k-points) and 35 s (192 k-points) on 16 vCPUs.", "r²SCAN single point, 2 runs (12 atoms, 192 k-points, spin-polarised): 92 s to 7.8 min each on 16 vCPUs.", "Together these used 2.7 vCPU-hours."]}}